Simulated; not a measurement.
{"formula": "AlTaO4", "space_group": "Pbcn", "property": "electric field gradients and quadrupole couplings", "method": {"name": "r²SCAN", "program": "dft", "known_error": "In our tests on 74 crystals, 83 quadrupole couplings of various elements lay typically 10% from the measured ones, and within 25% four times in five, though small ones can be far off."}, "notes": ["The gradients are for atoms at rest. Vzz is the tensor's principal value of largest size. A coupling is the size of eQVzz/h, for the isotope's tabulated quadrupole moment Q (Stone, IAEA, INDC(NDS)-0833, 2021). A site's number counts its element's sites in the structure's order.", "Spin–orbit coupling is left out, which can move the gradients at and beside Ta. In our tests it moved some heavy elements' by next to nothing, and Bi's in Bi₂Se₃ by over half.", "The remaining notes are on the crystal's structure and ground state.", "In a wide-gap oxide of Ti, V, Nb, Ta, Mo or W, the gap in r²SCAN is typically 0 to 15% below the measured edge of absorption, by our tests."], "values": {"sites": {"Al": {"Vzz_1e21_V_per_m2": -0.56, "asymmetry": 0.6, "Vzz_axis": "at 16° to its shortest bond (to O)", "isotope": "27Al", "quadrupole_coupling_size_MHz": 2.0, "highest_NQR_line_MHz": 0.565}, "Ta": {"Vzz_1e21_V_per_m2": -11.3, "asymmetry": 0.55, "isotope": "181Ta", "quadrupole_coupling_size_MHz": 869, "highest_NQR_line_MHz": 180}, "O1": {"Vzz_1e21_V_per_m2": -4.27, "asymmetry": 0.63, "isotope": "17O", "quadrupole_coupling_size_MHz": 2.64, "highest_NQR_line_MHz": 0.743}, "O2": {"Vzz_1e21_V_per_m2": -3.62, "asymmetry": 0.34, "isotope": "17O", "quadrupole_coupling_size_MHz": 2.24, "highest_NQR_line_MHz": 0.658}}}, "structure": {"cell": {"a": 4.473, "b": 11.287, "c": 4.758}, "sites": [["Al", "4c", 0, 0.0652, 0.25], ["Ta", "4c", 0, 0.3319, 0.25], ["O", "8d", 0.2261, 0.1873, 0.081], ["O", "8d", 0.2329, 0.0574, 0.577]], "relaxed_in": "r²SCAN", "starting_structure": "a measured one from the Crystallography Open Database"}, "ground_state": {"method": "r²SCAN", "program": "dft", "energy_above_hull_meV_per_atom": 0, "magnetic_order": "none"}, "notes_on_the_results": {"notes": ["By Löwdin's projections, Al's p orbital along the axis of Vzz holds 0.43 electrons, and the two across it 0.43 each on average. These counts move charge from anions to cations, so they compare only between sites with like neighbours, and to about 0.03 electron. So small an imbalance says little about the gradient."]}, "run_times": {"this_property": ["r²SCAN single point with electric field gradients (24 atoms, 168 k-points): 12 s on 4 vCPUs (AMD EPYC).", "r²SCAN single point (24 atoms, 168 k-points): 16 s on 4 vCPUs (AMD EPYC).", "Together these used 1.9 vCPU-minutes."]}}